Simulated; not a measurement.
{"formula": "ZrMo2O8", "space_group": "C2/m", "property": "point defect", "of": {"defect": "Co on Zr's site"}, "method": {"name": "DD-RSH-CAM supercell at one k-point, with the atoms relaxed from where r²SCAN+rVV10 left them after a search in PBEsol, and corrected for its size, with r²SCAN+rVV10's changes of energy in a larger supercell of 132 atoms", "program": "VASP 6.6.1, with our DFT code for the band gap and the permittivities, and pydefect 0.10.1 for the correction", "known_error": "Only four levels of V to Ni in semiconductors were checked, which were 0.5 eV from measured ones on average and up to 1.2; those tests had no larger supercell and no relaxation in the hybrid."}, "notes": ["Charges from +3 to −3 were calculated, in a supercell of 66 atoms whose images lie 9.7 Å apart. There, at one mean-value k-point, away from Γ, VASP relaxed 45 defect structures with PBEsol, and then, with r²SCAN+rVV10, the best at each charge that the defect held. A relaxation stops, often at its first step in the second functional, once it is predicted to gain under 4 meV more in the first or 8 meV in the second, and that gain is counted. One that runs out of steps may have up to 50 meV left. The size correction (after Kumagai and Oba) uses a static permittivity of 10 to 24 by axis.", "The remaining notes are on the crystal's structure and ground state.", "In a wide-gap oxide of Ti, V, Nb, Ta, Mo or W, the gap in r²SCAN+rVV10 is typically 0 to 15% below the measured edge of absorption, by our tests."], "caution": "Some of these results are doubtful; see the notes after them.", "values": {"stable_charges": null, "transition_levels": null}, "structure": {"cell": {"a": 9.713, "b": 6.024, "c": 5.383, "beta": 94.35}, "sites": [["Zr", "2a", 0, 0, 0], ["Mo", "4i", 0.3452, 0, 0.3172], ["O", "4i", 0.1612, 0, 0.284], ["O", "4i", 0.3882, 0, 0.6325], ["O", "8j", 0.107, 0.2446, 0.8243]], "relaxed_in": "r²SCAN+rVV10", "starting_structure": "a calculated one from the Materials Project"}, "ground_state": {"method": "r²SCAN+rVV10", "program": "our DFT code", "energy_above_hull_meV_per_atom": 26, "magnetic_order": "none"}, "notes_on_the_results": {"notes": ["VASP then relaxed the perfect cell and six of the defect's structures in DD-RSH-CAM, on the same lattice but without dispersion forces. The perfect cell's atoms moved by up to 0.13 Å, which gained 1.62 eV, and the defect's structures were given the same moves beforehand. The valence-band top is the perfect cell's highest level, moved by r²SCAN's step from its k-point to the true top. The gap of 5.92 eV is DD-RSH-CAM's by our DFT code on r²SCAN's structure, plus the 0.32 eV by which relaxing widened it at the cell's k-point. DD-RSH-CAM's share of exact exchange falls from 100% at short range to 24% at long range, which is the inverse of the crystal's electronic permittivity, and is half way between at 0.4 Å. Where a band edge is made of d levels whose shell isn't full, DD-RSH-CAM's gap can be far too wide: by 1 to 3 eV in the monoxides from MnO to NiO (Liu et al., 2020, J. Phys.: Condens. Matter 32, 015502). In our tests it is 0.7 eV too wide in TiO₂, whose shell is empty, and in LiCoO₂, whose cobalt has no moment, it is 6.5 eV where HSE06 gives 4.2.", "With r²SCAN+rVV10, VASP also relaxed the states that are stable or nearly so in a larger supercell, of 132 atoms whose images lie 12.3 Å apart, and corrected them likewise. That changed their energies by +0.42 eV at +3, +0.12 eV at +2, −0.13 eV at +1, −0.10 eV at 0, −0.05 eV at −1 and −0.03 eV at −2. DD-RSH-CAM wasn't run in that cell, and its energies at those charges are given the same changes. A still larger cell might move a level by up to as much again, either way.", "Its levels in DD-RSH-CAM aren't settled, since not every run finished soundly.", "Counting from the valence-band top, the study from r²SCAN+rVV10's energies, in HSE06's gap of 4.3 eV, has (+3/+2) at 0.44 eV; (+2/0) at 0.90 eV; (0/−1) at 1.60 eV; (−1/−2) at 2.53 eV. That puts (+3/+2) 3.85 eV, (+2/0) 3.39 eV, (0/−1) 2.69 eV and (−1/−2) 1.75 eV below HSE06's conduction-band bottom.", "These further numbers aren't settled. A state at a charge of +3 isn't counted, since in the hybrid even the atoms far from the defect moved a long way. If it is counted, then by DD-RSH-CAM's own states, at +3, 0, −1 and −2, (+3/−1) lies 1.43 eV above the valence-band top, and (−1/−2) lies 2.71 eV below the conduction-band bottom.", "The remaining notes are on the crystal's structure and ground state.", "The crystal's relaxation moved far from the starting structure.", "The crystal lies 26 meV per atom above another structure of this formula, a measured one (COD 1540280) in space group C2/c."]}, "run_times": {"this_property": ["Our DFT code, r²SCAN DFPT permittivity and Born charges with their ground state (11 atoms, 72 k-points, further k-points of its own for the field's response): 10 s on 16 vCPUs (AMD EPYC).", "Our DFT code, RPA@r²SCAN dielectric matrix at one q-point with its ground state (11 atoms, 4 k-points, 655 empty bands, 150 eV screening cutoff): 12 s on 16 vCPUs (AMD EPYC).", "Our DFT code, DD-RSH-CAM single point (11 atoms, 36 k-points): 25 s on 16 vCPUs (AMD EPYC).", "Our DFT code, DD-RSH-CAM's screened stand-in single point with band energies (11 atoms, 36 k-points, bands at 5 k-points): 61 s on 16 vCPUs (AMD EPYC).", "Our DFT code, r²SCAN single point, 2 runs (11 atoms): 8 s (72 k-points) and 14 s (240 k-points) on 4 vCPUs (AMD EPYC).", "Our DFT code, r²SCAN single point with band energies (11 atoms, 72 k-points, bands at 123 k-points): 7 s on 16 vCPUs (AMD EPYC).", "Our DFT code, r²SCAN single point with band energies, 2 runs (11 atoms): 8 s (135 k-points, bands at 4 k-points) and 9 s (72 k-points, bands at 19 k-points) on 4 vCPUs (AMD EPYC).", "Our DFT code, HSE06 single point with band energies (11 atoms, 36 k-points, bands at 5 k-points): 49 s on 16 vCPUs (AMD EPYC).", "Our DFT code, r²SCAN DFPT Γ-point phonons, permittivity and Born charges with their ground state (11 atoms, 72 k-points, further k-points of its own for the field's response): 19 s on 16 vCPUs (AMD EPYC).", "pydefect, finite-size charge corrections, 60 runs: 2 to 4 s each on 4 vCPUs, summing to 2.5 min.", "Its runs, timed or not, include those on the perfect crystal, and the semilocal search for the defect's structures."]}}